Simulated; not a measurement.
{"formula": "Zr2V4Sn3C3", "space_group": "C2/c", "property": "magnetic ground state among collinear orders", "method": {"name": "r²SCAN", "program": "dft", "known_error": "On metals of V to Ni other than oxides and halides in our tests, it told rightly whether a magnet has a net moment or is an antiferromagnet in 82 of 96, made strong magnets' net moments 14% too large on average, and gave moments to 13 of 22 that have no magnetic order. Its competing phases and elements may have used any of our builds. Put on one zero, their energies agreed within 0.13 meV per atom in nine of ten, but about one magnetic run in fifty ended in another state."}, "notes": ["The moments are spins alone, and a site's is that within a sphere whose radius is about 0.4 of its atom's shortest bond.", "A label such as V1 counts that element's sites, in the structure's order.", "The values with spin–orbit coupling rest on a further run, with no atom moved and the spins started along c. All the others leave it out.", "Plain r²SCAN's moments in the antiferromagnetic metals that we tested were about right where the measured ones are large, but 1 to 2 μB too high where those are about 2 μB or less. Plain r²SCAN also gives moments, small or large, to many metals that have no magnetic order."], "caution": "Some of these results are doubtful; see the notes after them.", "structure": {"cell": {"a": 9.646, "b": 5.575, "c": 13.808, "beta": 103.47}, "sites": [["Zr", "8f", 0.05, 0.0816, 0.9058], ["V", "8f", 0.108, 0.4143, 0.0721], ["V", "8f", 0.2267, 0.4188, 0.4279], ["Sn", "4e", 0, 0.5343, 0.25], ["Sn", "8f", 0.1918, 0.1079, 0.2507], ["C", "4c", 0.25, 0.25, 0], ["C", "8f", 0.0857, 0.2573, 0.4999]], "relaxed_in": "r²SCAN", "starting_structure": "a calculated one from the Open Quantum Materials Database"}, "values": {"magnetic_order": "antiferromagnetic", "kind_of_order_is_decided_in_this_method": true, "net_moment_μB_per_formula_unit": 0.0, "site_moments_μB": {"V1": [0.73, -0.73], "V2": [0.73, -0.73], "Sn1": [0.04, -0.04], "Sn2": [0.03, -0.03]}, "with_spin_orbit": {"sizes_of_spin_moments_μB": {"V": 0.75}}, "without_it_on_the_same_k_points": {"sizes_of_spin_moments_μB": {"V": 0.75}}, "list_of_orders": [{"order": "the ground state's order (spins opposed in all of the V1–V2 pairs at 2.64 Å and none at 4.77 Å)", "energy_meV_per_magnetic_atom": -10.4}, {"order": "spins opposed in all of the V1–V2 pairs at 2.64 Å and all at 4.77 Å (0.6 μB on V)", "energy_meV_per_magnetic_atom": -6.7}, {"order": "no moments", "energy_meV_per_magnetic_atom": 0}]}, "ground_state": {"method": "r²SCAN", "program": "dft", "energy_above_hull_meV_per_atom": 72}, "notes_on_the_results": {"notes": ["By their coarse meshes of k-points, the list's energies can be several meV off.", "Spins are opposed in all of the V1–V2 pairs at 2.68 Å and in all of the V1–V1 pairs at 2.70 Å. The spins form (001) layers 1.9 to 4.8 Å apart, two up and two down. Only some starts reach its moments, and DFT often gives such a metal moments that the real one lacks, so this one's may not be real.", "This is the lowest state found from 56 collinear starts. The list's distances and energies, per V, are from rougher runs with fewer k-points, on the structure relaxed from parallel spins. With the two compared states relaxed and with the full k-points, this state lies 11.3 meV per V below the state without moments."]}}